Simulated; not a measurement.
{"formula": "Mg3TiO2(BO3)2", "space_group": "Pmc2_1", "property": "Bader charges", "method": {"name": "r²SCAN, with Bader's analysis of the density", "program": "our DFT code", "known_error": "In our tests on over 100 crystals, our DFT code's and VASP's mean charges of an element differed by 0.01 e in the median, and by about 0.3 e at most, in perchlorates, where our DFT code's match a calculation with all the electrons."}, "notes": ["Sites are numbered by element in the order of the structure's list, and are given only where an element's atoms differ by 0.05 e or more.", "A Bader charge is not an oxidation state: in a salt it's usually smaller, and in an alloy it also counts how the atoms share the space.", "Our own script averages the atoms' charges, and gives any maximum of the density on a bond between two like atoms of a non-metal or metalloid to those atoms.", "The remaining notes are on the crystal's structure and ground state.", "The gap in r²SCAN is typically 20 to 30% too narrow, by our tests."], "structure": {"cell": {"a": 3.091, "b": 9.391, "c": 9.288}, "sites": [["Mg", "2a", 0, 0.0697, 0], ["Mg", "2a", 0, 0.3205, 0.4737], ["Mg", "2b", 0.5, 0.4355, 0.2045], ["Ti", "2b", 0.5, 0.184, 0.7091], ["B", "2a", 0, 0.3808, 0.9302], ["B", "2b", 0.5, 0.121, 0.2728], ["O", "2a", 0, 0.1299, 0.6026], ["O", "2a", 0, 0.2464, 0.8582], ["O", "2a", 0, 0.3833, 0.0746], ["O", "2a", 0, 0.4971, 0.3496], ["O", "2b", 0.5, 0.007, 0.8521], ["O", "2b", 0.5, 0.1114, 0.1278], ["O", "2b", 0.5, 0.2501, 0.3427], ["O", "2b", 0.5, 0.3555, 0.6241]], "relaxed_in": "r²SCAN", "starting_structure": "a calculated one from the Materials Project"}, "values": {"mean_charges_e": {"Mg": 1.77, "Ti": 2.33, "B": 2.42, "O": -1.56}, "charges_of_unlike_sites_e": {"O1": -1.31, "O2": -1.54, "O3": -1.67, "O4": -1.68, "O5": -1.6, "O6": -1.66, "O7": -1.68, "O8": -1.33}, "mean_basin_volumes_Å3": {"Mg": 4.6, "Ti": 7.1, "B": 1.5, "O": 13.9}}, "ground_state": {"method": "r²SCAN", "program": "our DFT code", "energy_above_hull_meV_per_atom": 10, "magnetic_order": "none"}, "run_times": {"this_property": ["Our DFT code, r²SCAN single point with Bader charges (28 atoms, 144 k-points): 17 s on 16 vCPUs (AMD EPYC)."]}}